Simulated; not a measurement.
{"formula": "Na3La9O3(BO3)8", "space_group": "P-62m", "property": "Bader charges", "method": {"name": "r²SCAN, with Bader's analysis of the density", "program": "our DFT code", "known_error": "In our tests on over 100 crystals, our DFT code's and VASP's mean charges of an element differed by 0.01 e in the median, and by about 0.3 e at most, in perchlorates, where our DFT code's match a calculation with all the electrons."}, "notes": ["Sites are numbered by element in the order of the structure's list, and are given only where an element's atoms differ by 0.05 e or more.", "A Bader charge is not an oxidation state: in a salt it's usually smaller, and in an alloy it also counts how the atoms share the space.", "Our own script averages the atoms' charges, and gives any maximum of the density on a bond between two like atoms of a non-metal or metalloid to those atoms.", "The remaining notes are on the crystal's structure and ground state.", "The gap in r²SCAN is typically 20 to 30% too narrow, by our tests."], "values": {"mean_charges_e": {"Na": 0.89, "La": 2.21, "B": 2.4, "O": -1.55}, "charges_of_unlike_sites_e": {"O1": -1.38, "O2": -1.58, "O3": -1.58, "O4": -1.55}, "mean_basin_volumes_Å3": {"Na": 8.7, "La": 17.9, "B": 1.6, "O": 14.7}}, "structure": {"cell": {"a": 8.901, "c": 8.697}, "sites": [["Na", "3f", 0.3342, 0, 0], ["La", "3g", 0.2832, 0, 0.5], ["La", "6i", 0.652, 0, 0.2331], ["B", "2c", "1/3", "2/3", 0], ["B", "2e", 0, 0, 0.2081], ["B", "4h", "1/3", "2/3", 0.3227], ["O", "3g", 0.7427, 0, 0.5], ["O", "6i", 0.1552, 0, 0.2106], ["O", "6j", 0.1833, 0.6781, 0], ["O", "12l", 0.1794, 0.5134, 0.3169]], "relaxed_in": "r²SCAN", "starting_structure": "a measured one from the Crystallography Open Database"}, "ground_state": {"method": "r²SCAN", "program": "our DFT code", "energy_above_hull_meV_per_atom": 0, "magnetic_order": "none"}, "run_times": {"this_property": ["Our DFT code, r²SCAN single point with Bader charges (47 atoms, 5×5×5 k-mesh): 33 s on 16 vCPUs (AMD EPYC)."]}}